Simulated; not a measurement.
{"formula": "Ag4Zn3Al2", "space_group": "P-1", "property": "electric field gradients and quadrupole couplings", "method": {"name": "r²SCAN", "program": "dft", "known_error": "In our tests on 74 crystals, 83 quadrupole couplings of various elements lay typically 10% from the measured ones, and within 25% four times in five, though small ones can be far off."}, "notes": ["The gradients are for atoms at rest. Vzz is the tensor's principal value of largest size. A coupling is the size of eQVzz/h, for the isotope's tabulated quadrupole moment Q (Stone, IAEA, INDC(NDS)-0833, 2021). A site's number counts its element's sites in the structure's order."], "caution": "Some of these results are doubtful; see the notes after them.", "structure": {"cell": {"a": 4.895, "b": 4.937, "c": 6.978, "alpha": 82.3, "beta": 75.71, "gamma": 59.78}, "sites": [["Ag", "2i", 0.1369, 0.3072, 0.6588], ["Ag", "2i", 0.3396, 0.3295, 0.0039], ["Zn", "1a", 0, 0, 0], ["Zn", "2i", 0.208, 0.0049, 0.3327], ["Al", "2i", 0.4447, 0.6577, 0.6716]], "relaxed_in": "r²SCAN", "starting_structure": "a calculated one from the Alexandria database"}, "values": {"sites": {"Ag1": {"Vzz_1e21_V_per_m2": 1.91, "asymmetry": 0.64}, "Ag2": {"Vzz_1e21_V_per_m2": -1.92, "asymmetry": 0.95}, "Zn1": {"Vzz_1e21_V_per_m2": 0.89, "asymmetry": 0.8, "isotope": "67Zn", "quadrupole_coupling_size_MHz": 2.62, "highest_NQR_line_MHz": 0.715}, "Zn2": {"Vzz_1e21_V_per_m2": 1.24, "asymmetry": 0.54, "isotope": "67Zn", "quadrupole_coupling_size_MHz": 3.66, "highest_NQR_line_MHz": 1.05}, "Al": {"Vzz_1e21_V_per_m2": -0.58, "asymmetry": 0.9, "Vzz_axis": "at 26° to its shortest bond (to Ag)", "isotope": "27Al", "quadrupole_coupling_size_MHz": 2.05, "highest_NQR_line_MHz": 0.552}}}, "ground_state": {"method": "r²SCAN", "program": "dft", "energy_above_hull_meV_per_atom": 12, "magnetic_order": "none"}, "notes_on_the_results": {"notes": ["By Löwdin's projections, Al's p orbital along the axis of Vzz holds 1.00 electrons, and the two across it 1.02 each on average. These counts move charge from anions to cations, so they compare only between sites with like neighbours, and to about 0.03 electron. In our tests an imbalance of under 0.2 electron followed the gradient poorly.", "At Ag1, Ag2, Zn1 and Zn2, a coarser mesh of k-points may change the gradient by up to a quarter, or by 0.04 × 10²¹ V/m² where it is small.", "Where the asymmetry is near 1, Vzz's sign and axis say little."]}, "run_times": {"this_property": ["r²SCAN single point with electric field gradients, 2 runs (9 atoms): 31 s (1,352 k-points) and 73 s (3,179 k-points) on 16 vCPUs (AMD EPYC).", "r²SCAN single point (9 atoms, 700 k-points): 26 s on 16 vCPUs (AMD EPYC).", "Together these used 35 vCPU-minutes."]}}